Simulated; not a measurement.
{"series": "Ions by the loss of OH from M(OH)(acac), in the gas", "what_changes": "the central atom, M", "about": "These values are gathered from the members' own records, and the series may have further members that aren't given here. A pair of members is compared in the methods that have both. The methods disagree on it if two put it in opposite orders, each by more than any stated margin, and it's otherwise too close to tell if one is within that margin. Signs are counted likewise. A percentage is null where the mean size is within the margin. Agreement between methods doesn't show that they're right.", "quantities": [{"quantity": "the threshold at 0 K of dissociative attachment, with the electron on what is lost, in eV", "methods_and_checks": ["A threshold is the least energy that an electron has to bring for the parts at rest, with no barrier or resonance calculated, and a negative one means that the step gives out energy. Single points in PySCF, in a triple-zeta basis with diffuse functions (quadruple zeta for CCSD(T)), on ωB97X-D3(BJ) structures, with a shared spin–orbit shift and, unless the value is vertical, zero-point energy. A member may never have been made. Each ion has the lowest form that any start reached. Other isomers weren't searched for, and may lie lower. Thresholds of attachment aren't checked against measurements."], "members": [{"member": "e⁻ + Mg(OH)(acac) → Mg(acac) + OH⁻", "ωB97M-V": 3.27, "PBE0-D3(BJ)": 3.08, "r²SCAN-D4": 3.1, "B2GP-PLYP-D3(BJ)": 3.14, "CCSD(T)": 3.18}, {"member": "e⁻ + Mn(OH)(acac) → Mn(acac) + OH⁻", "ωB97M-V": 2.73, "PBE0-D3(BJ)": 2.65, "r²SCAN-D4": 2.62, "B2GP-PLYP-D3(BJ)": 2.62}, {"member": "e⁻ + Ni(OH)(acac) → Ni(acac) + OH⁻", "ωB97M-V": 1.83, "PBE0-D3(BJ)": 1.94, "r²SCAN-D4": 2.08, "B2GP-PLYP-D3(BJ)": 1.33}, {"member": "e⁻ + Pt(OH)(acac) → Pt(acac) + OH⁻", "ωB97M-V": 1.84, "PBE0-D3(BJ)": 2.0, "r²SCAN-D4": 2.17, "B2GP-PLYP-D3(BJ)": 1.87}, {"member": "e⁻ + Zn(OH)(acac) → Zn(acac) + OH⁻", "ωB97M-V": 2.5, "PBE0-D3(BJ)": 2.48, "r²SCAN-D4": 2.46, "B2GP-PLYP-D3(BJ)": 2.45}, {"member": "e⁻ + Ge(OH)(acac) → Ge(acac) + OH⁻", "ωB97M-V": 2.74, "PBE0-D3(BJ)": 2.68, "r²SCAN-D4": 2.69, "B2GP-PLYP-D3(BJ)": 2.72}, {"member": "e⁻ + Sn(OH)(acac) → Sn(acac) + OH⁻", "ωB97M-V": 2.38, "PBE0-D3(BJ)": 2.35, "r²SCAN-D4": 2.38, "B2GP-PLYP-D3(BJ)": 2.32}], "agreement": {"margin": 0.05, "all methods": {"on_each_member's_sign": {"agree": 7, "disagree": 0}, "on_each_pair's_order": {"agree": 19, "disagree": 0, "too_close_to_tell": 2}}, "PBE0-D3(BJ) against ωB97M-V": {"on_each_member's_sign": {"agree": 7, "disagree": 0}, "on_each_pair's_order": {"agree": 19, "disagree": 0, "too_close_to_tell": 2}, "mean_difference": -0.0157, "mean_absolute_difference_as_percent_of_the_mean_size": 3.8, "mean_absolute_difference_in_changes_between_members_as_percent_of_their_mean_size": 22.7}, "r²SCAN-D4 against ωB97M-V": {"on_each_member's_sign": {"agree": 7, "disagree": 0}, "on_each_pair's_order": {"agree": 19, "disagree": 0, "too_close_to_tell": 2}, "mean_difference": 0.03, "mean_absolute_difference_as_percent_of_the_mean_size": 5.5, "mean_absolute_difference_in_changes_between_members_as_percent_of_their_mean_size": 35.1}, "B2GP-PLYP-D3(BJ) against ωB97M-V": {"on_each_member's_sign": {"agree": 7, "disagree": 0}, "on_each_pair's_order": {"agree": 19, "disagree": 0, "too_close_to_tell": 2}, "mean_difference": -0.12, "mean_absolute_difference_as_percent_of_the_mean_size": 5.2, "mean_absolute_difference_in_changes_between_members_as_percent_of_their_mean_size": 28.9}}}, {"quantity": "the threshold at 0 K of dissociative ionisation, in eV", "methods_and_checks": ["A threshold is the least energy that an electron has to bring for the parts at rest, with no barrier or resonance calculated, and a negative one means that the step gives out energy. Single points in PySCF, in a triple-zeta basis with diffuse functions (quadruple zeta for CCSD(T)), on ωB97X-D3(BJ) structures, with a shared spin–orbit shift and, unless the value is vertical, zero-point energy. A member may never have been made. Each ion has the lowest form that any start reached. Other isomers weren't searched for, and may lie lower. The check that follows covers only the members that are marked as within it. On 16 measured thresholds of dissociative ionisation (of halomethanes, three hydrides and three carbonyls), ωB97M-V is off by a mean of 0.25 eV (2.1%), which passes the limit of 3% that was set beforehand, as do its trends."], "members": [{"member": "e⁻ + Mg(OH)(acac) → Mg(acac)⁺ + OH + 2 e⁻", "ωB97M-V": 10.79, "PBE0-D3(BJ)": 10.69, "r²SCAN-D4": 10.73, "B2GP-PLYP-D3(BJ)": 10.84, "CCSD(T)": 10.89}, {"member": "e⁻ + Mn(OH)(acac) → Mn(acac)⁺ + OH + 2 e⁻", "ωB97M-V": 10.55, "PBE0-D3(BJ)": 10.44, "r²SCAN-D4": 10.53, "B2GP-PLYP-D3(BJ)": 10.56}, {"member": "e⁻ + Ni(OH)(acac) → Ni(acac)⁺ + OH + 2 e⁻", "ωB97M-V": 10.78, "PBE0-D3(BJ)": 10.65, "r²SCAN-D4": 10.8, "B2GP-PLYP-D3(BJ)": 10.78}, {"member": "e⁻ + Pt(OH)(acac) → Pt(acac)⁺ + OH + 2 e⁻", "ωB97M-V": 10.6, "PBE0-D3(BJ)": 10.51, "r²SCAN-D4": 10.6, "B2GP-PLYP-D3(BJ)": 10.59}, {"member": "e⁻ + Zn(OH)(acac) → Zn(acac)⁺ + OH + 2 e⁻", "ωB97M-V": 10.98, "PBE0-D3(BJ)": 10.88, "r²SCAN-D4": 10.99, "B2GP-PLYP-D3(BJ)": 10.98}, {"member": "e⁻ + Ge(OH)(acac) → Ge(acac)⁺ + OH + 2 e⁻", "ωB97M-V": 9.82, "PBE0-D3(BJ)": 9.74, "r²SCAN-D4": 9.86, "B2GP-PLYP-D3(BJ)": 9.82}, {"member": "e⁻ + Sn(OH)(acac) → Sn(acac)⁺ + OH + 2 e⁻", "ωB97M-V": 9.69, "PBE0-D3(BJ)": 9.55, "r²SCAN-D4": 9.67, "B2GP-PLYP-D3(BJ)": 9.62}], "agreement": {"margin": 0.05, "all methods": {"on_each_member's_sign": {"agree": 7, "disagree": 0}, "on_each_pair's_order": {"agree": 19, "disagree": 1, "too_close_to_tell": 1}}, "PBE0-D3(BJ) against ωB97M-V": {"on_each_member's_sign": {"agree": 7, "disagree": 0}, "on_each_pair's_order": {"agree": 19, "disagree": 0, "too_close_to_tell": 2}, "mean_difference": -0.107, "mean_absolute_difference_as_percent_of_the_mean_size": 1.0, "mean_absolute_difference_in_changes_between_members_as_percent_of_their_mean_size": 4.5}, "r²SCAN-D4 against ωB97M-V": {"on_each_member's_sign": {"agree": 7, "disagree": 0}, "on_each_pair's_order": {"agree": 19, "disagree": 0, "too_close_to_tell": 2}, "mean_difference": -0.00429, "mean_absolute_difference_as_percent_of_the_mean_size": 0.2, "mean_absolute_difference_in_changes_between_members_as_percent_of_their_mean_size": 6.8}, "B2GP-PLYP-D3(BJ) against ωB97M-V": {"on_each_member's_sign": {"agree": 7, "disagree": 0}, "on_each_pair's_order": {"agree": 19, "disagree": 0, "too_close_to_tell": 2}, "mean_difference": -0.00286, "mean_absolute_difference_as_percent_of_the_mean_size": 0.2, "mean_absolute_difference_in_changes_between_members_as_percent_of_their_mean_size": 6.6}}}, {"quantity": "the threshold at 0 K of dissociative attachment, with the electron on what remains, in eV", "methods_and_checks": ["A threshold is the least energy that an electron has to bring for the parts at rest, with no barrier or resonance calculated, and a negative one means that the step gives out energy. Single points in PySCF, in a triple-zeta basis with diffuse functions (quadruple zeta for CCSD(T)), on ωB97X-D3(BJ) structures, with a shared spin–orbit shift and, unless the value is vertical, zero-point energy. A member may never have been made. Each ion has the lowest form that any start reached. Other isomers weren't searched for, and may lie lower. Thresholds of attachment aren't checked against measurements."], "members": [{"member": "e⁻ + Mg(OH)(acac) → Mg(acac)⁻ + OH", "ωB97M-V": 4.32, "PBE0-D3(BJ)": 4.14, "r²SCAN-D4": 4.27, "B2GP-PLYP-D3(BJ)": 4.39, "CCSD(T)": 4.34}, {"member": "e⁻ + Mn(OH)(acac) → Mn(acac)⁻ + OH", "ωB97M-V": 3.86, "PBE0-D3(BJ)": 3.91, "r²SCAN-D4": 3.95, "B2GP-PLYP-D3(BJ)": 3.94}, {"member": "e⁻ + Ni(OH)(acac) → Ni(acac)⁻ + OH", "ωB97M-V": 3.31, "PBE0-D3(BJ)": 3.15, "r²SCAN-D4": 3.19, "B2GP-PLYP-D3(BJ)": 2.81}, {"member": "e⁻ + Pt(OH)(acac) → Pt(acac)⁻ + OH", "ωB97M-V": 2.46, "PBE0-D3(BJ)": 2.43, "r²SCAN-D4": 2.45, "B2GP-PLYP-D3(BJ)": 2.43}, {"member": "e⁻ + Zn(OH)(acac) → Zn(acac)⁻ + OH", "ωB97M-V": 2.82, "PBE0-D3(BJ)": 2.75, "r²SCAN-D4": 2.82, "B2GP-PLYP-D3(BJ)": 2.87}, {"member": "e⁻ + Ge(OH)(acac) → Ge(acac)⁻ + OH", "note": "The singlet of Ge(acac)⁻ lies too close to its triplet to be sure of its spin.", "ωB97M-V": 3.85, "PBE0-D3(BJ)": 3.55, "r²SCAN-D4": 3.53, "B2GP-PLYP-D3(BJ)": 3.86}, {"member": "e⁻ + Sn(OH)(acac) → Sn(acac)⁻ + OH", "note": "The singlet of Sn(acac)⁻ lies too close to its triplet to be sure of its spin.", "ωB97M-V": 3.68, "PBE0-D3(BJ)": 3.38, "r²SCAN-D4": 3.36, "B2GP-PLYP-D3(BJ)": 3.69}], "agreement": {"margin": 0.05, "all methods": {"on_each_member's_sign": {"agree": 7, "disagree": 0}, "on_each_pair's_order": {"agree": 19, "disagree": 1, "too_close_to_tell": 1}}, "PBE0-D3(BJ) against ωB97M-V": {"on_each_member's_sign": {"agree": 7, "disagree": 0}, "on_each_pair's_order": {"agree": 20, "disagree": 0, "too_close_to_tell": 1}, "mean_difference": -0.141, "mean_absolute_difference_as_percent_of_the_mean_size": 4.5, "mean_absolute_difference_in_changes_between_members_as_percent_of_their_mean_size": 20.7}, "r²SCAN-D4 against ωB97M-V": {"on_each_member's_sign": {"agree": 7, "disagree": 0}, "on_each_pair's_order": {"agree": 20, "disagree": 0, "too_close_to_tell": 1}, "mean_difference": -0.104, "mean_absolute_difference_as_percent_of_the_mean_size": 3.7, "mean_absolute_difference_in_changes_between_members_as_percent_of_their_mean_size": 24.1}, "B2GP-PLYP-D3(BJ) against ωB97M-V": {"on_each_member's_sign": {"agree": 7, "disagree": 0}, "on_each_pair's_order": {"agree": 19, "disagree": 1, "too_close_to_tell": 1}, "mean_difference": -0.0443, "mean_absolute_difference_as_percent_of_the_mean_size": 3.1, "mean_absolute_difference_in_changes_between_members_as_percent_of_their_mean_size": 24.1}}}]}